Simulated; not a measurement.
{"material": "amorphous Ho₀.₉Ti₀.₁O₁.₅₅ on Ge", "family": "amorphous insulators on silicon, germanium and other cubic channels", "design": {"channel": "Ge", "host": "Ho", "guest": "Ti", "share": 0.1, "nitrogen": 0}, "what": "one periodic stack of amorphous Ho₀.₉Ti₀.₁O₁.₅₅ and Ge(001), with two interfaces", "formula": "Ho42Ti5Ge88O89", "method": "A stack is periodic, with two abrupt interfaces on Ge(001), and has no native oxide, interlayer, hydrogen or fixed charge. The insulator has just enough extra anions to take the electrons of the faces' cut bonds. The insulator was melted and quenched between the faces by the learned potential PET-MAD, with every mass set to 25 u, under restraints that keep the channel whole, its back bonds free of anions, the anions apart and the film unpolarised. Then r²SCAN relaxed it for up to about eight steps at one k-point, with the channel's inner planes held, and lined up the two sides by the potentials at their atoms. The insulator's edges are medians over 6 cells of the glass alone, which PET-MAD quenched and r²SCAN relaxed. They are from PBE0 with 1/ε∞ of exact exchange, in one snapshot of PET-MAD's zero-point and 300 K vibrations. The channel's edges are HSE06's at r²SCAN's lattice, with the valence edge raised as spin–orbit coupling raises r²SCAN's. The code is our DFT code, but for the channel's lattice and spin–orbit shift and the glass's ε∞, which are VASP's.", "check_against_measurements": {"summary": "This method failed its check, against internal photoemission from one group on 12 channels and photoemission from seven groups on silicon. Between channels, a change in the insulator's conduction edge over the channel's valence edge was 0.68 eV off (root mean square), where 0.5 was allowed and predicting no change gives 0.70. A change of insulator was 0.69 eV off for electrons, against 0.64, and 0.87 for holes, against 0.92. Without silica, both were about twice as far off as predicting no change. Against internal photoemission, the conduction edges of insulators other than silica lay 0.5 eV too low on silicon, on average, and 0.5 eV too high on germanium. Barriers for holes were 0.7 eV too high on average, and Al₂O₃'s and HfO₂'s on silicon 0.9 to 2.3 eV too high. Nine of the alloy channels weren't compared, SiGe among them. The channel's gap, which the barrier for electrons subtracts, is unchecked, as are the density, the permittivity and the bonds.", "properties": {}}, "known_limit": "Where our DFT code holds a lanthanide's 4f shell in the core, it uses pslibrary's PAW files with an added f projector. That projector was set by agreement with VASP, so a repeat in VASP isn't wholly independent.", "caveats": ["The potential feels no long-range field, and it sets where the ions near the interface end up, and so the interface's dipole. Melting eight pairs again in r²SCAN moved their mean barriers by up to 0.7 eV, and the standard errors leave that out.", "A stack has a gap if r²SCAN gives it over 0.3 eV at its one k-point. The others are averaged in, and the mean is unsound if they are the majority.", "The learned potential treated Ho as Y. DFT has Ho with its 4f shell in the core, so the edges leave out any 4f levels.", "By our own rule, a cell is partly crystallised if its cations' strongest Bragg peak is over half a perfect crystal's. Glassy ones have 0.15 to 0.4 of it, and some lie between.", "The hybrid's gaps of these glasses can miss those of real films by about 2 eV either way. Silica's is 9.9 eV against a measured 8.9 (Afanas'ev and Stesmans, 2000)."], "this_stack": {"electron_barrier_ev": 2.655, "hole_barrier_ev": 2.485, "r2scan_gap_at_one_k_point_ev": 0.855}, "mean_of_all_stacks": {"electron_barrier_ev": 2.555, "hole_barrier_ev": 2.584, "percent_with_a_gap": 90.0}, "partly_crystallised": false, "strongest_bragg_peak_of_the_cations": 0.313, "mean_atom_of_the_channel_faces": {"bonds_to_insulator_anions": 2.0, "bonds_to_insulator_cations": 0.0, "bonds_along_the_face": 0.0, "share_with_under_four_bonds": 0.0}, "largest_force_left_ev_angstrom": 0.119, "quench_ps": 13.8, "structure_from_learned_potential": {"lattice_angstrom": [[11.361, 0.0, 0.0], [0.0, 11.361, 0.0], [0.0, 0.0, 32.343]], "sites_fractional": [["Ge", 0.9715, 0.9755, 0.4412], ["Ge", 0.2712, 0.2619, 0.4432], ["Ge", 0.0082, 0.5227, 0.4379], ["Ge", 0.2462, 0.7213, 0.4348], ["Ge", 0.5339, 0.9975, 0.4384], ["Ge", 0.7387, 0.2216, 0.4494], ["Ge", 0.4822, 0.4835, 0.4454], ["Ge", 0.7751, 0.7579, 0.4347], ["Ge", 0.1241, 0.3706, 0.3996], ["Ge", 0.3822, 0.1185, 0.3995], ["Ge", 0.1278, 0.8754, 0.3985], ["Ge", 0.3815, 0.6098, 0.3927], ["Ge", 0.6315, 0.3707, 0.4038], ["Ge", 0.8691, 0.1202, 0.3976], ["Ge", 0.6362, 0.8679, 0.3914], ["Ge", 0.8839, 0.6271, 0.3898], ["Ge", 0.9978, 0.2477, 0.3545], ["Ge", 0.2516, 0.0014, 0.3539], ["Ge", 0.007, 0.757, 0.3502], ["Ge", 0.2455, 0.4924, 0.3515], ["Ge", 0.5041, 0.2513, 0.3551], ["Ge", 0.7516, 0.0019, 0.3499], ["Ge", 0.4994, 0.7474, 0.3513], ["Ge", 0.7475, 0.4963, 0.3538], ["Ge", 0.125, 0.125, 0.3074], ["Ge", 0.375, 0.375, 0.3074], ["Ge", 0.125, 0.625, 0.3074], ["Ge", 0.375, 0.875, 0.3074], ["Ge", 0.625, 0.125, 0.3074], ["Ge", 0.875, 0.375, 0.3074], ["Ge", 0.625, 0.625, 0.3074], ["Ge", 0.875, 0.875, 0.3074], ["Ge", 0.0, 0.0, 0.2634], ["Ge", 0.25, 0.25, 0.2634], ["Ge", 0.0, 0.5, 0.2634], ["Ge", 0.25, 0.75, 0.2634], ["Ge", 0.5, 0.0, 0.2634], ["Ge", 0.75, 0.25, 0.2634], ["Ge", 0.5, 0.5, 0.2634], ["Ge", 0.75, 0.75, 0.2634], ["Ge", 0.125, 0.375, 0.2195], ["Ge", 0.375, 0.125, 0.2195], ["Ge", 0.125, 0.875, 0.2195], ["Ge", 0.375, 0.625, 0.2195], ["Ge", 0.625, 0.375, 0.2195], ["Ge", 0.875, 0.125, 0.2195], ["Ge", 0.625, 0.875, 0.2195], ["Ge", 0.875, 0.625, 0.2195], ["Ge", 0.0, 0.25, 0.1756], ["Ge", 0.25, 0.0, 0.1756], ["Ge", 0.0, 0.75, 0.1756], ["Ge", 0.25, 0.5, 0.1756], ["Ge", 0.5, 0.25, 0.1756], ["Ge", 0.75, 0.0, 0.1756], ["Ge", 0.5, 0.75, 0.1756], ["Ge", 0.75, 0.5, 0.1756], ["Ge", 0.125, 0.125, 0.1317], ["Ge", 0.375, 0.375, 0.1317], ["Ge", 0.125, 0.625, 0.1317], ["Ge", 0.375, 0.875, 0.1317], ["Ge", 0.625, 0.125, 0.1317], ["Ge", 0.875, 0.375, 0.1317], ["Ge", 0.625, 0.625, 0.1317], ["Ge", 0.875, 0.875, 0.1317], ["Ge", 0.0038, 0.9994, 0.0853], ["Ge", 0.2515, 0.251, 0.0858], ["Ge", 0.0021, 0.4944, 0.0875], ["Ge", 0.2559, 0.7517, 0.0875], ["Ge", 0.5014, 0.999, 0.0855], ["Ge", 0.7549, 0.2514, 0.0856], ["Ge", 0.5034, 0.4955, 0.0883], ["Ge", 0.7555, 0.7501, 0.0879], ["Ge", 0.1296, 0.3796, 0.041], ["Ge", 0.3764, 0.1267, 0.0408], ["Ge", 0.1447, 0.8847, 0.0418], ["Ge", 0.3827, 0.6228, 0.0461], ["Ge", 0.6351, 0.3857, 0.0423], ["Ge", 0.8837, 0.1298, 0.0402], ["Ge", 0.6412, 0.8801, 0.0432], ["Ge", 0.8809, 0.6228, 0.0453], ["Ge", 0.0257, 0.2399, 0.9952], ["Ge", 0.2448, 0.0262, 0.9897], ["Ge", 0.0246, 0.7389, 0.0077], ["Ge", 0.2387, 0.5292, 0.9996], ["Ge", 0.5192, 0.2468, 0.0019], ["Ge", 0.7415, 0.0256, 0.9954], ["Ge", 0.5265, 0.7342, 0.0063], ["Ge", 0.7405, 0.5308, 0.9959], ["O", 0.5233, 0.2674, 0.8642], ["O", 0.2849, 0.0135, 0.9373], ["O", 0.277, 0.2806, 0.5904], ["Ti", 0.6576, 0.1444, 0.7653], ["O", 0.5369, 0.9843, 0.6016], ["O", 0.9119, 0.4924, 0.4774], ["O", 0.8241, 0.7664, 0.8013], ["Ho", 0.8961, 0.1365, 0.5438], ["O", 0.275, 0.2885, 0.8722], ["Ti", 0.6521, 0.8492, 0.6881], ["O", 0.8828, 0.1711, 0.6133], ["Ho", 0.7462, 0.3817, 0.7227], ["Ho", 0.8157, 0.5847, 0.5272], ["O", 0.1264, 0.6139, 0.7036], ["O", 0.7056, 0.6864, 0.4759], ["O", 0.3715, 0.0044, 0.5456], ["Ho", 0.3507, 0.2582, 0.7382], ["O", 0.2315, 0.5255, 0.5543], ["O", 0.067, 0.5821, 0.7996], ["Ho", 0.7186, 0.658, 0.7606], ["O", 0.0134, 0.0475, 0.4868], ["Ho", 0.2682, 0.7131, 0.6651], ["Ho", 0.8401, 0.363, 0.6224], ["O", 0.6196, 0.1163, 0.4617], ["O", 0.5451, 0.5162, 0.8711], ["O", 0.9322, 0.5253, 0.6459], ["Ho", 0.1547, 0.9854, 0.7106], ["O", 0.795, 0.5215, 0.8566], ["Ho", 0.9365, 0.659, 0.8436], ["Ho", 0.1494, 0.7177, 0.7617], ["O", 0.4166, 0.5923, 0.6543], ["O", 0.4687, 0.9457, 0.8123], ["O", 0.5417, 0.0268, 0.8852], ["O", 0.2417, 0.2179, 0.4944], ["O", 0.16, 0.3366, 0.7661], ["O", 0.5368, 0.9502, 0.7068], ["Ho", 0.9499, 0.7078, 0.6714], ["Ho", 0.4174, 0.1179, 0.8368], ["Ho", 0.1535, 0.4313, 0.8318], ["Ho", 0.0859, 0.9013, 0.6054], ["Ho", 0.6812, 0.6278, 0.9028], ["O", 0.7458, 0.0195, 0.5494], ["O", 0.6276, 0.6372, 0.9766], ["O", 0.6757, 0.7098, 0.5584], ["O", 0.7713, 0.0178, 0.9421], ["Ho", 0.6465, 0.875, 0.8375], ["O", 0.3958, 0.437, 0.7138], ["Ho", 0.0967, 0.1651, 0.7914], ["Ho", 0.5661, 0.6149, 0.6084], ["O", 0.5489, 0.7647, 0.8858], ["Ho", 0.659, 0.3825, 0.8368], ["O", 0.1354, 0.1367, 0.9776], ["O", 0.9867, 0.6261, 0.5501], ["O", 0.1294, 0.64, 0.9805], ["O", 0.7187, 0.4563, 0.5721], ["O", 0.496, 0.2917, 0.9507], ["Ho", 0.5652, 0.0707, 0.5333], ["Ho", 0.1584, 0.8992, 0.8552], ["Ho", 0.5619, 0.1051, 0.6601], ["O", 0.9363, 0.8188, 0.9748], ["O", 0.8633, 0.527, 0.7339], ["O", 0.8746, 0.8609, 0.4587], ["O", 0.6263, 0.1357, 0.9864], ["Ti", 0.5964, 0.3459, 0.5744], ["O", 0.3663, 0.3811, 0.4603], ["Ho", 0.4293, 0.89, 0.9148], ["O", 0.7922, 0.4967, 0.9465], ["Ho", 0.9106, 0.8918, 0.9157], ["O", 0.285, 0.894, 0.6286], ["O", 0.158, 0.8596, 0.5449], ["O", 0.0258, 0.8372, 0.7152], ["Ho", 0.441, 0.8355, 0.7584], ["O", 0.0345, 0.0127, 0.8887], ["Ho", 0.426, 0.6653, 0.8435], ["O", 0.3216, 0.7142, 0.7904], ["O", 0.0457, 0.5178, 0.8827], ["Ho", 0.5264, 0.7316, 0.5086], ["Ho", 0.4035, 0.3977, 0.8998], ["Ho", 0.7375, 0.8776, 0.5961], ["O", 0.5002, 0.1859, 0.7762], ["O", 0.909, 0.8413, 0.6214], ["O", 0.4383, 0.8171, 0.9742], ["O", 0.9932, 0.3523, 0.5824], ["O", 0.7952, 0.2414, 0.4986], ["O", 0.7322, 0.2766, 0.7827], ["Ho", 0.9019, 0.9054, 0.7641], ["Ho", 0.9068, 0.3882, 0.8968], ["O", 0.0363, 0.277, 0.8496], ["Ho", 0.6315, 0.173, 0.9136], ["O", 0.79, 0.7771, 0.8831], ["O", 0.2935, 0.5341, 0.8643], ["O", 0.5572, 0.7054, 0.7173], ["O", 0.7275, 0.013, 0.7875], ["Ho", 0.0775, 0.5201, 0.5998], ["O", 0.639, 0.2523, 0.6159], ["O", 0.2421, 0.1065, 0.7512], ["O", 0.6297, 0.4817, 0.6707], ["O", 0.4054, 0.2142, 0.6755], ["O", 0.4411, 0.7549, 0.572], ["O", 0.0786, 0.0818, 0.5677], ["O", 0.3182, 0.7468, 0.4821], ["O", 0.6391, 0.7638, 0.6411], ["O", 0.4724, 0.4397, 0.5884], ["O", 0.6894, 0.1741, 0.71], ["Ho", 0.1613, 0.6805, 0.5245], ["O", 0.298, 0.7804, 0.8834], ["O", 0.7271, 0.9784, 0.6596], ["O", 0.2918, 0.4964, 0.9503], ["O", 0.4991, 0.542, 0.4951], ["O", 0.5769, 0.7331, 0.8008], ["O", 0.0747, 0.0597, 0.6555], ["O", 0.0465, 0.764, 0.8872], ["O", 0.6083, 0.4921, 0.7543], ["Ho", 0.1369, 0.1722, 0.8983], ["O", 0.1239, 0.6281, 0.4566], ["Ho", 0.884, 0.1065, 0.6767], ["Ho", 0.1907, 0.0335, 0.5188], ["Ho", 0.3369, 0.3713, 0.5366], ["Ti", 0.5193, 0.5404, 0.7064], ["O", 0.7851, 0.7986, 0.7163], ["O", 0.5224, 0.2609, 0.5347], ["Ho", 0.0438, 0.4429, 0.711], ["Ho", 0.1074, 0.2218, 0.6149], ["O", 0.9001, 0.3032, 0.6869], ["O", 0.2767, 0.8314, 0.7178], ["Ti", 0.3978, 0.9043, 0.5884], ["O", 0.0666, 0.866, 0.7986], ["O", 0.5261, 0.9205, 0.4862], ["O", 0.7563, 0.2806, 0.8822], ["O", 0.9974, 0.2849, 0.9446], ["Ho", 0.1803, 0.6331, 0.909], ["O", 0.1143, 0.7093, 0.626], ["Ho", 0.3532, 0.3839, 0.6445], ["O", 0.2228, 0.0782, 0.84], ["O", 0.9851, 0.0767, 0.742], ["O", 0.1599, 0.3881, 0.6557]]}, "structure_after_r2scan": {"lattice_angstrom": [[11.361, 0.0, 0.0], [0.0, 11.361, 0.0], [0.0, 0.0, 32.343]], "sites_fractional": [["Ge", 0.9655, 0.9783, 0.4404], ["Ge", 0.267, 0.2646, 0.4428], ["Ge", 0.0001, 0.5237, 0.4379], ["Ge", 0.2381, 0.7203, 0.4361], ["Ge", 0.5279, 0.001, 0.4378], ["Ge", 0.7299, 0.2219, 0.4488], ["Ge", 0.4742, 0.484, 0.4447], ["Ge", 0.7696, 0.761, 0.4345], ["Ge", 0.1187, 0.3716, 0.4004], ["Ge", 0.3775, 0.1207, 0.3993], ["Ge", 0.1246, 0.8765, 0.3995], ["Ge", 0.3744, 0.6121, 0.3931], ["Ge", 0.626, 0.3726, 0.4043], ["Ge", 0.8635, 0.1221, 0.3973], ["Ge", 0.6312, 0.8705, 0.3917], ["Ge", 0.8789, 0.629, 0.3899], ["Ge", 0.9963, 0.2474, 0.3537], ["Ge", 0.2495, 0.0002, 0.3534], ["Ge", 0.0053, 0.7563, 0.3502], ["Ge", 0.2428, 0.4912, 0.3514], ["Ge", 0.5032, 0.251, 0.3546], ["Ge", 0.7499, 0.0007, 0.3494], ["Ge", 0.497, 0.7467, 0.3511], ["Ge", 0.7459, 0.496, 0.3532], ["Ge", 0.125, 0.125, 0.3074], ["Ge", 0.375, 0.375, 0.3074], ["Ge", 0.125, 0.625, 0.3074], ["Ge", 0.375, 0.875, 0.3074], ["Ge", 0.625, 0.125, 0.3074], ["Ge", 0.875, 0.375, 0.3074], ["Ge", 0.625, 0.625, 0.3074], ["Ge", 0.875, 0.875, 0.3074], ["Ge", 0.0, 0.0, 0.2634], ["Ge", 0.25, 0.25, 0.2634], ["Ge", 0.0, 0.5, 0.2634], ["Ge", 0.25, 0.75, 0.2634], ["Ge", 0.5, 0.0, 0.2634], ["Ge", 0.75, 0.25, 0.2634], ["Ge", 0.5, 0.5, 0.2634], ["Ge", 0.75, 0.75, 0.2634], ["Ge", 0.125, 0.375, 0.2195], ["Ge", 0.375, 0.125, 0.2195], ["Ge", 0.125, 0.875, 0.2195], ["Ge", 0.375, 0.625, 0.2195], ["Ge", 0.625, 0.375, 0.2195], ["Ge", 0.875, 0.125, 0.2195], ["Ge", 0.625, 0.875, 0.2195], ["Ge", 0.875, 0.625, 0.2195], ["Ge", 0.0, 0.25, 0.1756], ["Ge", 0.25, 0.0, 0.1756], ["Ge", 0.0, 0.75, 0.1756], ["Ge", 0.25, 0.5, 0.1756], ["Ge", 0.5, 0.25, 0.1756], ["Ge", 0.75, 0.0, 0.1756], ["Ge", 0.5, 0.75, 0.1756], ["Ge", 0.75, 0.5, 0.1756], ["Ge", 0.125, 0.125, 0.1317], ["Ge", 0.375, 0.375, 0.1317], ["Ge", 0.125, 0.625, 0.1317], ["Ge", 0.375, 0.875, 0.1317], ["Ge", 0.625, 0.125, 0.1317], ["Ge", 0.875, 0.375, 0.1317], ["Ge", 0.625, 0.625, 0.1317], ["Ge", 0.875, 0.875, 0.1317], ["Ge", 0.0009, 0.001, 0.0856], ["Ge", 0.2489, 0.252, 0.0858], ["Ge", 0.9986, 0.4962, 0.0874], ["Ge", 0.2534, 0.7535, 0.0876], ["Ge", 0.4997, 0.9998, 0.0859], ["Ge", 0.7524, 0.2522, 0.0855], ["Ge", 0.5, 0.4975, 0.0882], ["Ge", 0.7536, 0.7513, 0.0879], ["Ge", 0.1245, 0.3799, 0.0404], ["Ge", 0.3719, 0.1256, 0.0407], ["Ge", 0.1375, 0.8836, 0.042], ["Ge", 0.3771, 0.6237, 0.0453], ["Ge", 0.6291, 0.3848, 0.0416], ["Ge", 0.8779, 0.1279, 0.0393], ["Ge", 0.6363, 0.8796, 0.043], ["Ge", 0.8749, 0.6224, 0.0443], ["Ge", 0.0184, 0.2398, 0.9947], ["Ge", 0.235, 0.0263, 0.9909], ["Ge", 0.0177, 0.7394, 0.0072], ["Ge", 0.2315, 0.5305, 0.9987], ["Ge", 0.5119, 0.2461, 0.0014], ["Ge", 0.732, 0.0257, 0.9947], ["Ge", 0.5218, 0.7346, 0.0062], ["Ge", 0.7327, 0.5298, 0.995], ["O", 0.5032, 0.2622, 0.8637], ["O", 0.2731, 0.0023, 0.9395], ["O", 0.2543, 0.2778, 0.5896], ["Ti", 0.6347, 0.1395, 0.7643], ["O", 0.5182, 0.9828, 0.6006], ["O", 0.9004, 0.497, 0.4768], ["O", 0.7966, 0.7609, 0.7997], ["Ho", 0.8776, 0.1311, 0.543], ["O", 0.2533, 0.2838, 0.8736], ["Ti", 0.6313, 0.8471, 0.6865], ["O", 0.8657, 0.1713, 0.612], ["Ho", 0.7167, 0.3758, 0.7214], ["Ho", 0.7987, 0.5826, 0.5263], ["O", 0.1005, 0.6163, 0.7015], ["O", 0.7012, 0.6947, 0.4771], ["O", 0.3547, 0.003, 0.5444], ["Ho", 0.3304, 0.2537, 0.7382], ["O", 0.2122, 0.5241, 0.5542], ["O", 0.0481, 0.5757, 0.7984], ["Ho", 0.6945, 0.6534, 0.7575], ["O", 0.9998, 0.0489, 0.4873], ["Ho", 0.2446, 0.7112, 0.6642], ["Ho", 0.8191, 0.3615, 0.6209], ["O", 0.6102, 0.1195, 0.4622], ["O", 0.5254, 0.511, 0.8703], ["O", 0.9157, 0.5235, 0.6469], ["Ho", 0.1309, 0.982, 0.7098], ["O", 0.7756, 0.5157, 0.8565], ["Ho", 0.916, 0.6524, 0.8418], ["Ho", 0.1262, 0.7144, 0.761], ["O", 0.3916, 0.5902, 0.6522], ["O", 0.4583, 0.9444, 0.8093], ["O", 0.5159, 0.0246, 0.885], ["O", 0.2324, 0.2175, 0.4935], ["O", 0.1609, 0.3219, 0.7719], ["O", 0.5145, 0.9472, 0.7048], ["Ho", 0.9312, 0.7134, 0.6683], ["Ho", 0.4006, 0.1105, 0.836], ["Ho", 0.1345, 0.4231, 0.8322], ["Ho", 0.069, 0.9037, 0.6041], ["Ho", 0.6626, 0.6216, 0.9014], ["O", 0.7262, 0.0185, 0.5494], ["O", 0.6213, 0.637, 0.9764], ["O", 0.6599, 0.707, 0.5582], ["O", 0.7578, 0.0084, 0.9417], ["Ho", 0.6299, 0.8623, 0.8339], ["O", 0.372, 0.433, 0.7119], ["Ho", 0.0854, 0.1567, 0.7915], ["Ho", 0.5418, 0.6146, 0.6068], ["O", 0.5308, 0.7588, 0.8825], ["Ho", 0.6397, 0.3768, 0.8373], ["O", 0.1286, 0.1377, 0.9769], ["O", 0.9694, 0.6252, 0.5495], ["O", 0.1219, 0.6404, 0.9799], ["O", 0.7002, 0.4532, 0.5715], ["O", 0.482, 0.288, 0.95], ["Ho", 0.5461, 0.0691, 0.5332], ["Ho", 0.14, 0.8881, 0.853], ["Ho", 0.5404, 0.1026, 0.6595], ["O", 0.9333, 0.8155, 0.9722], ["O", 0.8338, 0.5203, 0.7326], ["O", 0.8707, 0.863, 0.4576], ["O", 0.6196, 0.1369, 0.9849], ["Ti", 0.5768, 0.3438, 0.5745], ["O", 0.3584, 0.3846, 0.4618], ["Ho", 0.4127, 0.8828, 0.9135], ["O", 0.7784, 0.493, 0.9451], ["Ho", 0.8945, 0.8832, 0.9139], ["O", 0.2655, 0.8883, 0.6268], ["O", 0.1392, 0.8617, 0.5439], ["O", 0.0029, 0.8349, 0.7141], ["Ho", 0.4189, 0.8329, 0.757], ["O", 0.0196, 0.0021, 0.8873], ["Ho", 0.4039, 0.6616, 0.8427], ["O", 0.2927, 0.7274, 0.7929], ["O", 0.0248, 0.5124, 0.8815], ["Ho", 0.5185, 0.7332, 0.5078], ["Ho", 0.3848, 0.3924, 0.899], ["Ho", 0.7174, 0.8757, 0.5953], ["O", 0.4775, 0.1813, 0.7755], ["O", 0.8904, 0.846, 0.6193], ["O", 0.4378, 0.8142, 0.9723], ["O", 0.9728, 0.3554, 0.5825], ["O", 0.7871, 0.2412, 0.498], ["O", 0.705, 0.2743, 0.7816], ["Ho", 0.8794, 0.9002, 0.7625], ["Ho", 0.889, 0.3814, 0.8961], ["O", 0.0173, 0.2697, 0.8503], ["Ho", 0.6104, 0.1677, 0.9126], ["O", 0.7723, 0.7688, 0.8818], ["O", 0.274, 0.5282, 0.8633], ["O", 0.5335, 0.7026, 0.7154], ["O", 0.709, 0.0079, 0.785], ["Ho", 0.0579, 0.5201, 0.5981], ["O", 0.6207, 0.2492, 0.6157], ["O", 0.2247, 0.098, 0.7495], ["O", 0.6058, 0.4777, 0.6691], ["O", 0.3866, 0.2137, 0.6746], ["O", 0.428, 0.7543, 0.5702], ["O", 0.0611, 0.0832, 0.5676], ["O", 0.3078, 0.7418, 0.484], ["O", 0.6189, 0.7614, 0.6395], ["O", 0.4508, 0.4361, 0.5881], ["O", 0.6653, 0.1709, 0.709], ["Ho", 0.1452, 0.6813, 0.5247], ["O", 0.279, 0.7734, 0.8837], ["O", 0.7073, 0.9765, 0.6586], ["O", 0.2796, 0.4964, 0.949], ["O", 0.5012, 0.5466, 0.4931], ["O", 0.5506, 0.726, 0.7979], ["O", 0.0533, 0.0593, 0.6547], ["O", 0.0277, 0.7555, 0.8847], ["O", 0.583, 0.4894, 0.752], ["Ho", 0.1175, 0.1648, 0.8971], ["O", 0.114, 0.629, 0.4576], ["Ho", 0.8633, 0.1053, 0.6747], ["Ho", 0.1738, 0.0377, 0.5192], ["Ho", 0.318, 0.3682, 0.5373], ["Ti", 0.4955, 0.5371, 0.7046], ["O", 0.7636, 0.7939, 0.7147], ["O", 0.5039, 0.2576, 0.5349], ["Ho", 0.007, 0.4505, 0.7044], ["Ho", 0.0841, 0.2237, 0.6146], ["O", 0.8723, 0.301, 0.6847], ["O", 0.2531, 0.8264, 0.7167], ["Ti", 0.3797, 0.9018, 0.587], ["O", 0.0393, 0.8558, 0.798], ["O", 0.5151, 0.9223, 0.4853], ["O", 0.7361, 0.2759, 0.8818], ["O", 0.9836, 0.2807, 0.944], ["Ho", 0.1605, 0.6265, 0.9076], ["O", 0.091, 0.7121, 0.6249], ["Ho", 0.331, 0.3814, 0.6442], ["O", 0.2063, 0.0691, 0.84], ["O", 0.9694, 0.0701, 0.7417], ["O", 0.1372, 0.3882, 0.6539]]}, "definitions": "The barrier for holes is the channel's valence edge less the insulator's, and that for electrons is the insulator's conduction edge less the channel's. By our own rule, the glass's valence edge passes over one filled level for every 20 anions, which in oxides usually puts it 0.2 to 0.7 eV under the highest, and with nitrogen can put it further. Its conduction edge passes over up to as many empty levels that are spread over fewer than ten atoms.", "run_times": ["r²SCAN and HSE06 on the channel's crystal in our DFT code (8 atoms): 44 s on 16 vCPUs (Intel Xeon).", "melt, quench and vibrations of the glass with PET-MAD, 6 runs (102 atoms): 1,034 to 1,215 s each on 4 vCPUs (Intel Xeon).", "r²SCAN relaxation of the glass in our DFT code, 6 runs (102 atoms): 118 to 416 s each on 16 vCPUs (AMD EPYC, Intel Xeon).", "levels of the glass in our DFT code, once with HSE06 and twice with dielectric-dependent PBE0, 6 runs (102 atoms): 356 to 651 s each on 16 vCPUs (AMD EPYC, Intel Xeon).", "melt and quench of the insulator on the channel with PET-MAD, 10 runs (224 atoms): 437 to 1,447 s each on 16 vCPUs (AMD EPYC, Intel Xeon).", "r²SCAN relaxation of the stack in our DFT code, 10 runs (224 atoms): 408 to 988 s each on 16 vCPUs (AMD EPYC, Intel Xeon)."]}